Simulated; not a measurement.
{"material": "amorphous SiO₂/largely crystalline HfO₂ with an oxide layer of 75% Sr and 25% Mo", "family": "dipole layers between amorphous silica and largely crystalline hafnia", "design": {"dopant": "Sr", "codopant": "Mo", "share": 25}, "added_cations_1e14_per_cm2": {"Mo": 1.81, "Sr": 5.44}, "method": "Learned potentials made this structure. NEP89 quenched the two films, and PET-MAD relaxed them, and then, with every mass set to 25 u, melted the middle of the stack at 5000 K, held it at 3200 K for 4.5 ps, cooled it to 1400 K in 9 ps and then to 100 K, and relaxed it. r²SCAN at 500 eV (PAW, Γ point, dipole correction) then relaxed it for up to 12 steps, towards 0.12 eV/Å. Atoms tagged 0 stayed where the potentials put them, and those tagged 2 moved as one body. The undoped stacks' and crystalline oxides' values were calculated beforehand in the DFT code, with the same PAW files. A threshold shift is the vacuum step of a blank, which is the same stack with a layer of HfO₂, less this stack's.", "check_against_measurements": "This method missed its check: for six elements, differences between mean shifts were 0.32 V off, where 0.25 was allowed and predicting no change gives 0.44. That supports a large change's direction, and not its size. The other quantities are unchecked. No measured shift was compared for Mo. Measured with Sr alone, in other stacks: the most negative of five caps of unknown dose (Kirsch et al., Applied Physics Letters, 2008), whose shifts were 0.25 to 0.6 V in size (Sivasubramani et al., VLSI Symposium 2007).", "limits": "There is no silicon channel, gate metal or fixed charge, and the layer was put at the interface by hand. The potentials have no explicit long-range electrostatics. PET-MAD's energies favour large dipoles more than r²SCAN's do, so it probably exaggerates differences between layers. The slab's free faces can set its gap. The melt's height is fixed by an assumed volume for each oxide, which the added thickness mostly repeats.", "note": "This is one small glass. Its step scatters from glass to glass by 0.6 to 1.2 V, depending on the layer, so only the mean of many is a prediction. A state's shares are as the DFT code divides it among the atoms, and another division would give other shares.", "zero_of_the_shifts": "The blank only adds HfO₂ to HfO₂, which should shift nothing, yet its vacuum step lies 0.26 ± 0.05 V from that of the stack with no layer, for an unknown cause. So the zero of these shifts is unsure by about that much, and those from the blank were mostly more negative than the measured ones.", "threshold_shift_of_all_cells_V": {"mean": -0.851, "standard_error": 0.081, "cells": 127, "mean_from_the_stack_with_no_layer": -0.588}, "r2SCAN": {"vacuum_step_hafnia_less_silica_eV": 0.504, "slab_gap_eV": 3.052, "highest_filled_state_shares": {"Si": 0.0, "O": 0.95, "Hf": 0.05, "Mo": 0.0, "Sr": 0.0}, "lowest_empty_state_shares": {"Si": 0.02, "O": 0.41, "Hf": 0.0, "Mo": 0.56, "Sr": 0.01}, "threshold_shift_V": -1.9, "largest_force_left_eV_per_angstrom": 0.616, "dopants": {"Mo": {"effective_coordination_number": 3.93, "oxygen_bond_angstrom": 1.788, "share_of_its_oxygens_on_Si": 0.33, "share_of_its_oxygens_on_Hf": 0.22}, "Sr": {"effective_coordination_number": 4.96, "oxygen_bond_angstrom": 2.535, "share_of_its_oxygens_on_Si": 0.54, "share_of_its_oxygens_on_Hf": 0.43}}, "Si_O_Si_bridges": 41, "oxygens_on_one_Si": 14, "O_O_bonds": 0}, "structure_from_the_learned_potentials": {"cell_angstrom": [10.5, 10.5, 29.0], "elements": "Si O O Si O O O O O O O O O O Si O O O O Si O Si O Si O O O Si O O Si O Si Si O O O O O Si O O Si Si Si Si Si O O O O O O Si Si O O O Si Si Si Si O O O O O O Si Si O O O O Hf O O Hf Hf O O Hf O O O O O Hf Hf O O Hf Hf O O Hf O O O O O Hf O O O Hf Hf Hf O O Hf O O O Hf O O O O O O O O Hf O Hf Hf Hf Hf O O O O O O O O Hf Hf Hf Hf O O O Mo Sr O Sr Sr Sr O O O O Mo O Sr O O Sr O O O O", "tags": "10011111001101001000000010101101100110010001010000011001001111001111100122122122222111111222112121112121222112121222112211221121211122121222111111111111111111111111", "positions_angstrom": [[5.334, 5.6, 9.844], [6.033, 1.217, 6.098], [3.886, 8.082, 8.414], [5.707, 3.059, 11.673], [1.76, 9.01, 13.702], [1.915, 4.31, 11.477], [10.484, 0.474, 9.194], [5.333, 3.958, 10.291], [4.447, 2.524, 7.824], [1.002, 2.716, 5.061], [4.309, 2.52, 12.254], [6.43, 1.629, 10.933], [8.086, 0.843, 7.783], [1.901, 7.883, 9.749], [3.244, 1.565, 8.354], [6.092, 9.52, 7.63], [3.898, 6.219, 10.328], [9.304, 9.105, 7.832], [6.905, 5.936, 5.826], [1.547, 9.244, 5.665], [5.449, 5.414, 8.077], [9.769, 4.477, 8.293], [0.288, 3.91, 7.193], [2.596, 6.413, 5.788], [4.377, 1.764, 18.396], [10.462, 9.365, 5.386], [6.462, 9.581, 12.2], [6.982, 0.121, 6.8], [6.69, 3.826, 12.611], [6.597, 6.292, 10.462], [2.14, 1.703, 5.676], [4.084, 2.439, 14.904], [4.875, 9.211, 12.822], [4.805, 9.402, 8.601], [7.857, 9.764, 5.732], [9.086, 3.374, 9.2], [3.92, 8.573, 11.643], [8.753, 5.523, 7.603], [1.642, 5.239, 5.19], [3.819, 1.648, 13.545], [5.622, 3.816, 5.925], [9.032, 7.354, 5.769], [8.516, 5.862, 6.039], [6.63, 10.494, 10.841], [4.952, 2.414, 6.274], [1.006, 1.027, 10.356], [9.152, 8.893, 6.197], [4.192, 6.049, 5.768], [2.104, 0.169, 5.124], [2.278, 7.878, 5.083], [9.487, 4.816, 5.178], [2.446, 1.614, 9.769], [1.587, 6.592, 14.773], [5.515, 5.344, 6.441], [2.284, 7.912, 8.165], [5.431, 9.856, 9.989], [2.138, 6.531, 7.343], [2.01, 1.713, 7.312], [9.042, 10.394, 8.809], [1.114, 7.401, 13.449], [2.95, 7.396, 10.977], [1.294, 10.472, 13.097], [3.814, 0.082, 8.192], [1.738, 9.137, 7.268], [0.238, 5.219, 9.421], [10.058, 7.548, 13.121], [4.919, 8.247, 14.084], [8.228, 1.165, 14.761], [4.603, 3.133, 19.235], [0.465, 4.179, 5.603], [3.65, 2.209, 5.326], [8.097, 10.21, 10.141], [7.235, 10.122, 23.873], [1.988, 3.111, 23.89], [7.537, 8.247, 19.765], [1.988, 10.116, 23.878], [4.431, 6.608, 23.939], [2.463, 8.436, 19.768], [5.86, 3.111, 22.399], [9.675, 3.115, 23.936], [7.235, 3.118, 23.866], [0.615, 10.116, 22.406], [9.677, 6.618, 23.93], [8.548, 3.125, 19.921], [10.362, 0.054, 16.549], [6.166, 9.99, 20.246], [0.841, 3.219, 20.314], [4.975, 6.492, 18.464], [7.568, 4.902, 19.715], [1.987, 6.618, 23.889], [4.431, 3.106, 23.934], [0.617, 3.118, 22.415], [2.295, 4.869, 19.831], [5.981, 3.218, 20.102], [10.0, 4.866, 22.121], [5.111, 10.177, 18.466], [2.024, 8.364, 21.926], [1.466, 2.073, 18.098], [8.721, 6.599, 20.119], [1.169, 4.986, 18.15], [7.272, 8.366, 21.921], [10.212, 6.574, 18.687], [9.998, 8.367, 22.115], [0.917, 6.576, 20.291], [2.027, 4.868, 21.933], [8.53, 8.366, 23.503], [3.279, 1.359, 23.512], [7.809, 1.189, 19.83], [3.862, 8.437, 18.297], [7.273, 4.874, 21.917], [2.248, 1.429, 19.767], [4.43, 10.108, 23.937], [8.739, 9.859, 20.058], [9.676, 10.116, 23.929], [8.526, 1.366, 23.5], [7.27, 1.367, 21.915], [0.978, 10.129, 20.135], [3.446, 10.29, 19.796], [9.999, 1.369, 22.116], [4.744, 1.359, 22.115], [4.635, 6.697, 16.447], [6.351, 8.206, 18.083], [4.749, 4.862, 22.124], [3.279, 8.358, 23.512], [7.485, 7.643, 14.871], [5.944, 8.107, 15.892], [8.527, 4.866, 23.504], [10.181, 9.853, 18.519], [5.861, 10.112, 22.404], [6.126, 6.654, 20.271], [9.607, 1.238, 18.863], [9.805, 4.738, 12.181], [2.023, 1.371, 21.927], [4.747, 8.36, 22.121], [9.151, 4.938, 18.289], [7.237, 6.617, 23.883], [6.836, 0.876, 18.169], [0.618, 6.617, 22.412], [5.866, 6.612, 22.409], [3.282, 4.859, 23.517], [10.196, 3.163, 18.564], [9.063, 8.196, 18.184], [1.142, 8.277, 18.213], [3.409, 6.56, 19.881], [0.335, 4.112, 10.96], [2.36, 4.204, 15.787], [5.234, 9.976, 16.394], [8.592, 9.338, 13.667], [6.925, 3.023, 8.756], [6.207, 1.829, 16.025], [9.169, 2.58, 16.778], [1.198, 10.356, 11.45], [0.561, 2.655, 14.996], [0.229, 2.245, 11.068], [9.842, 1.495, 15.506], [4.001, 4.473, 18.464], [7.766, 5.996, 12.682], [3.385, 3.077, 20.347], [4.572, 0.202, 13.375], [2.676, 8.34, 16.027], [1.991, 6.892, 12.149], [2.277, 1.214, 13.373], [10.412, 0.334, 13.798], [6.466, 5.188, 18.141]]}, "structure_after_r2SCAN": {"cell_angstrom": [10.5, 10.5, 29.0], "elements": "Si O O Si O O O O O O O O O O Si O O O O Si O Si O Si O O O Si O O Si O Si Si O O O O O Si O O Si Si Si Si Si O O O O O O Si Si O O O Si Si Si Si O O O O O O Si Si O O O O Hf O O Hf Hf O O Hf O O O O O Hf Hf O O Hf Hf O O Hf O O O O O Hf O O O Hf Hf Hf O O Hf O O O Hf O O O O O O O O Hf O Hf Hf Hf Hf O O O O O O O O Hf Hf Hf Hf O O O Mo Sr O Sr Sr Sr O O O O Mo O Sr O O Sr O O O O", "tags": "10011111001101001000000010101101100110010001010000011001001111001111100122122122222111111222112121112121222112121222112211221121211122121222111111111111111111111111", "positions_angstrom": [[5.177, 5.517, 9.816], [6.033, 1.217, 6.098], [3.886, 8.082, 8.414], [5.42, 2.953, 11.71], [1.249, 8.859, 13.528], [1.165, 4.427, 12.173], [10.496, 0.509, 9.078], [5.192, 3.88, 10.296], [4.447, 2.524, 7.824], [1.002, 2.716, 5.061], [3.985, 2.275, 12.047], [6.385, 1.635, 11.025], [8.086, 0.843, 7.783], [1.782, 7.845, 9.679], [3.244, 1.565, 8.354], [6.092, 9.52, 7.63], [3.689, 6.066, 10.205], [9.304, 9.105, 7.832], [6.905, 5.936, 5.826], [1.547, 9.244, 5.665], [5.449, 5.414, 8.077], [9.769, 4.477, 8.293], [0.288, 3.91, 7.193], [2.596, 6.413, 5.788], [3.936, 1.577, 17.811], [10.462, 9.365, 5.386], [6.428, 9.484, 12.136], [6.982, 0.121, 6.8], [6.143, 3.772, 12.838], [6.381, 6.26, 10.47], [2.14, 1.703, 5.676], [3.899, 2.314, 14.685], [4.799, 9.072, 12.549], [4.805, 9.402, 8.601], [7.857, 9.764, 5.732], [9.064, 3.311, 9.098], [3.85, 8.523, 11.315], [8.753, 5.523, 7.603], [1.642, 5.239, 5.19], [3.591, 1.421, 13.412], [5.622, 3.816, 5.925], [9.032, 7.354, 5.769], [8.516, 5.862, 6.039], [6.65, 10.505, 10.875], [4.952, 2.414, 6.274], [1.006, 1.021, 10.258], [9.152, 8.893, 6.197], [4.192, 6.049, 5.768], [2.104, 0.169, 5.124], [2.278, 7.878, 5.083], [9.487, 4.816, 5.178], [2.436, 1.661, 9.742], [1.217, 6.434, 14.558], [5.515, 5.344, 6.441], [2.284, 7.912, 8.165], [5.462, 9.959, 9.942], [2.138, 6.531, 7.343], [2.01, 1.713, 7.312], [9.043, 10.403, 8.798], [0.804, 7.208, 13.211], [2.838, 7.318, 10.856], [1.003, 10.356, 12.892], [3.814, 0.082, 8.192], [1.738, 9.137, 7.268], [0.169, 5.141, 9.525], [9.765, 7.214, 12.801], [4.8, 7.908, 13.614], [7.794, 1.252, 14.153], [4.083, 2.894, 18.717], [0.465, 4.179, 5.603], [3.65, 2.209, 5.326], [8.112, 10.272, 10.137], [6.719, 9.869, 23.336], [1.471, 2.858, 23.354], [7.065, 8.02, 19.252], [1.472, 9.863, 23.342], [3.915, 6.355, 23.403], [1.98, 8.203, 19.276], [5.344, 2.858, 21.862], [9.159, 2.862, 23.4], [6.719, 2.866, 23.33], [0.099, 9.864, 21.87], [9.16, 6.365, 23.394], [8.03, 2.883, 19.386], [9.698, -0.139, 15.928], [5.69, 9.773, 19.682], [0.324, 2.968, 19.773], [4.457, 6.204, 18.026], [7.068, 4.656, 19.186], [1.471, 6.365, 23.352], [3.915, 2.853, 23.398], [0.101, 2.865, 21.879], [1.769, 4.618, 19.315], [5.45, 2.973, 19.603], [9.484, 4.613, 21.584], [4.631, 10.038, 17.891], [1.507, 8.111, 21.39], [0.905, 1.739, 17.554], [8.233, 6.374, 19.558], [0.654, 4.724, 17.619], [6.756, 8.113, 21.385], [9.711, 6.346, 18.128], [9.482, 8.114, 21.578], [0.402, 6.331, 19.739], [1.51, 4.616, 21.397], [8.014, 8.114, 22.967], [2.763, 1.106, 22.975], [7.295, 0.936, 19.297], [3.475, 8.143, 17.934], [6.757, 4.621, 21.381], [1.691, 1.174, 19.249], [3.914, 9.856, 23.4], [8.268, 9.626, 19.511], [9.16, 9.864, 23.393], [8.01, 1.113, 22.964], [6.754, 1.114, 21.378], [0.466, 9.894, 19.619], [2.933, 10.1, 19.186], [9.483, 1.116, 21.58], [4.228, 1.106, 21.579], [4.147, 6.388, 15.993], [5.926, 7.869, 17.592], [4.233, 4.61, 21.587], [2.763, 8.105, 22.976], [7.245, 7.303, 14.77], [5.53, 7.751, 15.536], [8.011, 4.613, 22.967], [9.696, 9.661, 17.959], [5.345, 9.859, 21.868], [5.65, 6.363, 19.733], [9.075, 1.015, 18.316], [8.961, 4.294, 11.89], [1.507, 1.118, 21.39], [4.231, 8.107, 21.585], [8.631, 4.716, 17.752], [6.721, 6.364, 23.346], [6.366, 0.684, 17.581], [0.102, 6.364, 21.875], [5.35, 6.36, 21.873], [2.766, 4.606, 22.98], [9.68, 2.939, 18.048], [8.607, 7.996, 17.613], [0.701, 8.095, 17.686], [2.89, 6.29, 19.412], [-0.061, 4.034, 11.067], [1.973, 4.105, 15.328], [4.611, 9.536, 15.938], [8.592, 8.989, 13.948], [6.884, 2.945, 8.885], [6.089, 2.473, 15.787], [8.625, 2.456, 16.288], [1.232, 10.294, 11.267], [0.03, 2.667, 14.48], [0.212, 2.196, 11.0], [9.35, 1.458, 14.952], [3.457, 4.24, 17.964], [7.342, 5.926, 12.692], [2.86, 2.806, 19.81], [4.348, -0.002, 13.135], [2.33, 8.238, 15.723], [1.897, 6.858, 12.041], [2.033, 0.959, 13.448], [10.032, 0.295, 13.28], [5.928, 4.784, 17.596]]}, "run_times": ["melt and quench of 2 cells with the learned potential PET-MAD, 64 runs (164 atoms): 2,013 to 4,847 s each on 4 vCPUs (AMD EPYC, Intel Xeon).", "r²SCAN relaxation, 128 runs (164 atoms): 104 to 1,006 s each on 16 vCPUs (AMD EPYC, Intel Xeon).", "HSE06 single point, 4 runs (164 atoms): 482 to 941 s each on 16 vCPUs (AMD EPYC, Intel Xeon)."]}